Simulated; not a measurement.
{"formula": "Cu3BSe4", "space_group": "I-42m", "property": "orbital make-up of the electronic states", "method": {"name": "r²SCAN, with Löwdin's projections of the states", "program": "our DFT code", "known_error": "In our tests on 61 crystals, our DFT code and VASP agreed within 0.05 eV on a centre and 1 point on a share nine times in ten, but another choice of orbitals often changes a share by 10 to 60% of itself, and typically moves a centre by 0.1 eV, or by 0.3 for an early metal's d and 0.7 for a metal's p."}, "notes": ["Our DFT code projects the states on free atoms' orbitals, made orthogonal by Löwdin's method, and our own script averages over energy, so counts and shares are approximate.", "A shell's centre is the mean energy of the middle 80% of its filled states, over all its element's atoms, and its marks are the means around their 10% and 90% points. Its count includes its share of the bonds, so a formally empty shell has one too.", "Energies are from the Fermi level, and states are counted down to −12 eV, or −17 for B 2p and Se 4p. A shell may have gaps between its marks, so its centre is a mean and needn't be a level. Weight in a distant band can pull a mark far out, and the centre too.", "Densities of states are of both spins, and are converged to about 5%, except beside narrow peaks and in dips. Those at the Fermi level are averaged over about 0.1 eV, so beside a steep edge they take in its tail.", "The rest of the states lies in shells that aren't named, such as most elements' outer s, or in no orbital, as between the atoms. Most metals' empty p shells aren't projected on, so their neighbours' counts and shares take in part of that weight.", "These states are calculated without spin–orbit coupling, which would split Se 4p."], "values": {"filled_shells": {"Cu 3d": {"electrons_per_atom": 9.6, "centre_eV": -2.53, "lower_mark_eV": -3.9, "upper_mark_eV": -1.2}, "B 2p": {"electrons_per_atom": 2.3, "centre_eV": null, "lower_mark_eV": null, "upper_mark_eV": -2.1}, "Se 4p": {"electrons_per_atom": 4.5, "centre_eV": -3.7, "lower_mark_eV": -6.4, "upper_mark_eV": -0.7}}, "states_at_the_fermi_level_per_eV_per_atom": 0.58, "mean_states_per_eV_per_atom_in_ranges_from_the_fermi_level": {"−1.5 to 0 eV": 0.67, "−0.3 to 0 eV": 0.44, "0 to 0.3 eV": 0.67, "0 to 1.5 eV": 0.17}, "shares_at_the_fermi_level_percent": {"Se 4p": 61, "Cu 3d": 34, "B 2p": 1, "the rest": 4}, "states_at_the_fermi_level_per_eV_per_atom_of_its_element": {"Cu 3d": 0.52, "B 2p": 0.039, "Se 4p": 0.71}}, "structure": {"cell": {"a": 5.294, "c": 10.583}, "sites": [["Cu", "2a", 0, 0, 0], ["Cu", "4d", 0, 0.5, 0.25], ["B", "2b", 0, 0, 0.5], ["Se", "8i", 0.2248, 0.2248, 0.3859]], "relaxed_in": "r²SCAN", "starting_structure": "a calculated one from the Alexandria database"}, "ground_state": {"method": "r²SCAN", "program": "our DFT code", "energy_above_hull_meV_per_atom": 0, "magnetic_order": "none"}, "notes_on_the_results": {"notes": ["Part of B 2p lies far down, among the s bands, which pull its lower mark down to −13.8 eV, and can pull its centre too, which comes out at −6.62 eV, so neither is given as a value.", "Within 1.5 eV of the Fermi level the density of states, per eV and atom and averaged over about 0.1 eV, is highest (1.07) at the lower end of that range. Within 1.5 eV of the Fermi level it is lowest (0.000) at the upper end of that range."]}, "run_times": {"this_property": ["Our DFT code, r²SCAN single point with density of states (8 atoms, 8×8×8 k-mesh, 14×14×14 k-mesh for the density of states): 25 s on 16 vCPUs (AMD EPYC)."]}}